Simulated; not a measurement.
{"step": "TiCpCl3* + H* → TiCl3* + CpH*", "covered_by": "H*, 9 in the cell, or 6.6 a nm²", "abbreviations": {"CpH": "cyclopentadiene, C5H6", "Cp": "cyclopentadienyl, C5H5"}, "face": "γ-TiAl(110)", "about": "Part of a network of reactions for the thermal atomic layer deposition of TiAl on itself. The slab was cut from the crystal at rev-vdW-DF2's lattice (a = 2.808, c = 4.064 Å), and is 8.4 Å thick, with its lowest 57% of atoms held and Al outermost. Its indices are those of the usual four-atom cell, whose a is √2 times that one. In rev-vdW-DF2 it had the lowest surface energy, by only 1 to 3%, of 8 endings of 5 low-index faces that aren't polar, each in its smallest cell, at chemical potentials midway between those of the film's equilibria with its two neighbouring solids. In rev-vdW-DF2's tests of this slab with Cl, CO and an adatom, a finer k-mesh than the energies' moved an energy of adsorption by up to 0.02 eV (1.3%), a wider cell (where the site was the same) by 0.02 eV (1.4%), and more held layers by 0.09 eV (6.0%), where the percentages are of those energies' mean size. The film is taken to be this form of the crystal, though it may grow in another, or be amorphous. The clean slab has no moment in rev-vdW-DF2, but r²SCAN+rVV10 has a magnetic state that is 5 meV an atom lower, which isn't used.", "method": "Plane-wave PAW DFT in our DFT code. rev-vdW-DF2 made the structures and vibrations, from starts that learned potentials proposed, and r²SCAN+rVV10, optB88-vdW and RPBE are single points on those structures. optB88-vdW is close kin to rev-vdW-DF2, so their agreement shows little. RPBE has no dispersion, so it binds large fragments too weakly, to the slab and to each other. A star marks what is adsorbed. Energies are electronic, with no zero-point energy unless they say so. PET-MAD ran with D3 dispersion. The slab is Al48Ti36, with its lowest 48 atoms held, in a cell of 1.37 nm² by 27.5 Å, with a dipole correction. Its k-mesh is 2×2 shifted for structures and 3×3 for energies, which are extrapolated from a Gaussian smearing of 0.2 eV. Each energy had a search for lower electronic states. rev-vdW-DF2's also tested for a magnet, and the other methods have spin only where it found one. In a bond or a structure the slab's atoms are marked (s) and the layer's (l), and z is from the slab's highest atom under the layer alone. Atoms count as bonded within 1.22 times the sum of their covalent radii plus 0.1 Å, and hollows of different stacking aren't told apart. Wavenumbers are with the slab held still, so by the reduced mass the stretch of a bond to one of its atoms is too low, by up to about half where that atom is much the lighter. The layer is held still too, so the stretch of a heavy atom's bond to one of its light atoms can be several times too low. The layer's copies are spectators, and whatever the equation names is added to them. Every structure has that same count, which stay whole on the slab but are arranged anew, and its energy is taken against the layer alone, as its own search arranged it, which needn't be the lowest way. What is added can squeeze the spectators into the rest of a small cell, which can cost more than on a wide face at this coverage. Only a metal atom that is added, bare or in a complex, may bond to spectators, and not if one of its ligands is their like. Any other bond to one counts as another species, and so as another step. Whether such a layer would form, or last at a process's temperature, isn't tested here. Each reactant and product is at its lowest found, in a cell of its own with the whole layer. But TiCpCl3* was sought by landing the free molecule, so a lower form may lie behind a barrier. A path may pass through such a form, and the values still count from the given one.", "the_layer_alone_in_rev-vdW-DF2": {"copies_by_their_bonds": {"H to 1 Al and 2 Ti": 8, "H to 2 Al and 2 Ti": 1}}, "search": "The learned potential PET-MAD began 64 scans, tried tops in 32 further arrangements of the spectators, and refined the lowest. DFT tried 1 of its lowest paths, and a lower one may exist. Moves between sites, of the spectators too, are taken to be faster than the step.", "known_errors": ["Against 15 barriers of small molecules on Ru, Rh, Ir and NiAl, derived from measurements (three are those of functionals that match molecular beams, one of them RPBE), the mean absolute error was 0.41 eV (46% of the mean size) in rev-vdW-DF2, 0.50 (55%) in r²SCAN+rVV10, 0.35 (39%) in optB88-vdW and 0.16 (18%) in RPBE. On average rev-vdW-DF2 put the 7 from the gas 0.56 eV (77%) too low, the 5 splittings on the surface 0.29 eV (31%) too low and the 3 recombinations 0.28 eV (22%) too high. In rev-vdW-DF2, 29 differences between them of over 0.2 eV (0.87 on average) were 58% off, and 86% had the right sign. So rev-vdW-DF2 missed our pass mark (0.2 eV and 25%, with differences under 50% off and 85% right in sign). RPBE met it. Trends between faces are barely tested. No measured case had a halogen, a precursor or a large ligand, or was on Mo or a silicide.", "In all 26 whole reactions that were checked against tabulated enthalpies (of metal halides, carbonyls and RuO₄), all four methods put the way from the gaseous precursor to the film too far uphill, by a mean 1.6 to 1.9 eV a molecule (47% to 57% of the mean size). Their spread doesn't show this error, and how it's shared among the steps is unknown.", "That check is of clean faces. Among spectators only two values were checked, water's binding among O on Ru and CO's barrier to burning among O on Rh (with 0.44 of a layer, against the measured 0.5), and the mean absolute error was 0.18 eV (20% of the mean size) in rev-vdW-DF2, 0.33 (37%) in r²SCAN+rVV10, 0.18 (21%) in optB88-vdW and 0.27 (30%) in RPBE. These are too few for a pass.", "A lower arrangement may exist. A fragment that is no step's reactant has seldom had such a start.", "Of 161 random states and tops on covered faces, a search twice as long from another seed found one lower by over 0.1 eV for 29 (18%), by 1.12 eV at most, and only a higher one for 25. It found one for 1 of the 2 that had none.", "In 14 random cases with no spin in the narrower cells, VASP's r²SCAN+rVV10 gave the saddles' heights over their two ends within 0.008 eV of this program's on average (1.0% of their mean size), and 0.04 eV at worst."], "outcome": "The top is a saddle that was converged on DFT's forces, with a negative curvature along its mode. DFT relaxations from its two sides gave the structures before and after it. Those could stop at 0.05 eV/Å, so either may be a shelf and no true minimum.", "in_rev-vdW-DF2": {"apart": {}, "along_the_path": {"before": {"eV_against_the_top_on_the_structures_mesh": -1.79, "parting_Ti1–C6_Å": 2.31, "forming_C4–H15_Å": 3.07, "bonded": "Ti to 1 Al; Cl to 1 Al (×3); H to 1 Al"}, "top": {"eV_against_the_top_on_the_structures_mesh": 0.0, "parting_Ti1–C6_Å": 2.45, "forming_C4–H15_Å": 1.38, "bonded": "Ti to 4 Al and 1 Ti; Cl to 1 Al (×3)"}, "after": {"eV_against_the_top_on_the_structures_mesh": -0.49, "parting_Ti1–C6_Å": 4.8, "forming_C4–H15_Å": 1.1, "bonded": "Ti to 4 Al and 1 Ti; Cl to 1 Al (×3)"}}, "at_the_top": {"bonds_to_the_slab_Å": {"Ti1–Al(s)": [2.73, 2.95, 3.0, 3.11], "Ti1–Ti(s)": [3.25], "Cl12–Al(s)": [2.28], "Cl13–Al(s)": [2.3], "Cl14–Al(s)": [2.32]}, "own_bonds_Å": {"Ti1–C4": 2.55, "C2–C4": 1.47, "Ti1–C6": 2.45, "C4–C6": 1.47, "C6–C8": 1.4, "C2–C10": 1.37, "C8–C10": 1.43, "Ti1–Cl12": 2.48, "Ti1–Cl13": 2.54, "Ti1–Cl14": 2.51, "Ti1–H15": 1.91, "C4–H15": 1.38}, "bader_charge_e": -1.52, "bader_charges_e": {"Ti1": 1.37, "C2": -0.04, "C4": -0.12, "C6": -0.19, "C8": -0.03, "C10": -0.02, "Cl12": -0.78, "Cl13": -0.8, "Cl14": -0.8}, "work_function_eV": {"the_layer_alone": 3.92, "with_it": 4.22}, "moment_of_the_cell_μB": 0.73, "to_the_nearest_spectators_Å": ["H15–H(l) 2.95", "Cl12–H(l) 2.95", "Cl14–H(l) 3.07"], "structure_Å": "Ti1 0.00 0.00 1.94; C2 -2.68 1.37 3.88; H3 -3.55 1.86 3.46; C4 -1.30 1.60 3.44; H5 -0.94 2.62 3.25; C6 -0.48 0.68 4.25; H7 0.59 0.80 4.43; C8 -1.34 -0.06 5.06; H9 -1.03 -0.84 5.75; C10 -2.69 0.36 4.82; H11 -3.57 -0.07 5.28; Cl12 -1.72 -1.72 2.41; Cl13 1.70 -1.81 2.50; Cl14 1.91 1.56 2.39; H15 -1.43 1.26 2.11; Ti(s) 0.19 -0.30 -1.29; Al(s) 1.99 1.17 0.11; Al(s) -1.67 1.13 0.09; Al(s) 1.87 -1.77 0.20; Al(s) -1.59 -1.79 0.14; H(l) -3.50 1.01 0.02; H(l) -3.42 -1.72 0.01; H(l) 3.82 1.08 0.03"}}, "notes": ["Either they attract, or a lower state of one was missed, so no energy or rate is taken from theirs.", "The clean face's top is no saddle.", "The two faces' tops are bound in unlike ways, so their difference includes a change of path."], "doubts": ["Some of these results are doubtful; see the notes after them."], "notes_on_the_results": {"doubts": ["The top has a moment, but r²SCAN+rVV10 would make the whole slab a magnet. So that method ran without spin, and its energy includes rev-vdW-DF2's change with spin, of -0.03 eV.", "The clean face's top has a moment, but r²SCAN+rVV10 would make the whole slab a magnet. So that method ran without spin, and its energy includes rev-vdW-DF2's change with spin, of -0.01 eV.", "The clean face's top has a moment in RPBE that differs from rev-vdW-DF2's by over 2 μB, so that energy may include the slab's own magnetism."]}, "run_times": ["a search for a fragment's layers with the learned potential PET-MAD (116 atoms): 2,488 s on 16 vCPUs (AMD EPYC).", "anneals by molecular dynamics, and relaxations with a learned potential, and not DFT (93 atoms): 123 s on one shared H100.", "relaxations with a learned potential, and not DFT (93 atoms): 2 s on one shared H100.", "rev-vdW-DF2 relaxation of a slab in our DFT code, 5 runs (93 atoms): 52 to 109 s each on 16 vCPUs (AMD EPYC, Intel Xeon).", "rev-vdW-DF2 single point on a slab in our DFT code, with a search for lower electronic states, 6 runs (93 to 108 atoms): 42 to 491 s each on 16 vCPUs (AMD EPYC, Intel Xeon).", "a search for a fragment's poses with the learned potential PET-MAD (98 atoms): 738 s on 16 vCPUs (AMD EPYC).", "a search for a step's saddles with the learned potential PET-MAD, 2 runs (99 to 108 atoms): 4,229 to 4,368 s each on 16 vCPUs (AMD EPYC).", "a search for a fragment's poses among spectators with the learned potential PET-MAD (107 atoms): 585 s on 16 vCPUs (AMD EPYC).", "rev-vdW-DF2 search for a saddle and its ends in our DFT code, with the learned potential PET-MAD choosing the steps (108 atoms): 12,257 s on 16 vCPUs (Intel Xeon).", "r²SCAN+rVV10 single point on a slab in our DFT code, with a search for lower electronic states, 3 runs (93 to 108 atoms): 114 to 498 s each on 16 vCPUs (AMD EPYC, Intel Xeon).", "optB88-vdW single point on a slab in our DFT code, with a search for lower electronic states, 2 runs (93 atoms): 91 to 100 s each on 16 vCPUs (Intel Xeon).", "RPBE single point on a slab in our DFT code, with a search for lower electronic states, 2 runs (93 atoms): 51 to 64 s each on 16 vCPUs (Intel Xeon).", "rev-vdW-DF2 single point on a slab in our DFT code, with a search for lower electronic states (108 atoms): 279 s on 32 vCPUs (Intel Xeon).", "optB88-vdW single point on a slab in our DFT code, with a search for lower electronic states (108 atoms): 421 s on 32 vCPUs (Intel Xeon).", "RPBE single point on a slab in our DFT code, with a search for lower electronic states (108 atoms): 234 s on 32 vCPUs (Intel Xeon).", "rev-vdW-DF2 force constants of an adsorbate by finite differences in our DFT code, 3 runs (108 atoms): 745 to 3,119 s each on 16 vCPUs (AMD EPYC, Intel Xeon)."]}